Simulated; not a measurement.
{"formula": "Y4TeSe2S", "space_group": "P2/m", "property": "relaxed structure and formation energy", "method": {"name": "r²SCAN", "program": "dft", "known_error": "On compounds other than oxides and halides in our tests, it missed measured formation enthalpies by 0.06 eV per atom and volumes by 1.6% on average. Its competing phases and elements may have used any of our builds. Put on one zero, their energies agreed within 0.13 meV per atom in nine of ten, but about one magnetic run in fifty ended in another state."}, "notes": ["A learned potential took the relaxation's first steps, and DFT finished it. No distortion of lower symmetry was looked for, except any that an order of spins or orbitals brings, so the crystal may be unstable against one.", "The values with spin–orbit coupling rest on a further run, with no atom moved. All the others leave it out.", "The hull is built from a list of measured and predicted phases of these elements, in the same method. Most of those were relaxed by a learned potential and then loosely by DFT, which in a few left the potential's cell as it was.", "In our tests the cohesive energies of 22 transition metals missed by 0.4 eV per atom on average, and a compound carries its elements' errors in proportion.", "The states at the Fermi level are averaged over about 0.1 eV.", "A label such as Y1 counts that element's sites, in the structure's order.", "Our list of phases has no other structure of this formula, so none was compared."], "structure": {"cell": {"a": 7.097, "b": 4.097, "c": 7.199, "beta": 109.26}, "sites": [["Y", "2m", 0.2384, 0, 0.718], ["Y", "2n", 0.259, 0.5, 0.2855], ["Te", "1a", 0, 0, 0], ["Se", "1e", 0.5, 0.5, 0], ["Se", "1g", 0.5, 0, 0.5], ["S", "1f", 0, 0.5, 0.5]], "relaxed_in": "r²SCAN", "before_relaxation": {"source": "a calculated one from the Alexandria database", "space_group": "P2/m", "cell": {"a": 7.147, "b": 4.098, "c": 7.208, "beta": 109.23}, "sites": [["Y", "2m", 0.2385, 0, 0.7188], ["Y", "2n", 0.2583, 0.5, 0.2849], ["Te", "1a", 0, 0, 0], ["Se", "1e", 0.5, 0.5, 0], ["Se", "1g", 0.5, 0, 0.5], ["S", "1f", 0, 0.5, 0.5]]}}, "values": {"formation_energy_eV_per_atom": -1.927, "energy_above_hull_meV_per_atom": 60, "cohesive_energy_eV_per_atom": 5.27, "band_gap_eV": 0.0, "states_at_fermi_level_per_eV_per_atom": 0.34, "unenhanced_sommerfeld_coefficient_mJ_per_K2_per_mol_of_atoms": 0.79, "density_g_per_cm3": 5.66, "volume_Å3_per_atom": 24.7, "magnetic_order": "none", "formation_energy_with_spin_orbit_eV_per_atom": -1.924, "band_gap_with_spin_orbit_eV": 0.0, "states_at_fermi_level_with_spin_orbit_per_eV_per_atom": 0.34, "dimensions_of_bonding": 3, "is_polar": false, "nearest_neighbours_Å": {"Y–S": 2.76, "Y–Se": 2.79, "Y–Te": 3.04}, "neighbours": {"Y1": "2 S at 2.79 Å, 3 Se (1 at 2.80 and 2 at 3.05 Å) and 1 Te at 3.04 Å [YS₂Se₃Te octahedron, angles 85 to 95°]", "Y2": "1 S at 2.76 Å, 3 Se (2 at 2.79 and 1 at 3.08 Å) and 2 Te at 3.05 Å [YSSe₃Te₂ octahedron, uneven bonds, angles 84 to 95°]", "Te": "6 Y (2 at 3.04 and 4 at 3.05 Å)", "Se1": "6 Y (4 at 3.05 and 2 at 3.08 Å)", "Se2": "6 Y (4 at 2.79 and 2 at 2.80 Å)", "S": "6 Y (2 at 2.76 and 4 at 2.79 Å)"}, "shortest_distances_of_other_pairs_Å": {"Y–Y": 3.77}, "lowest_mixture_of_other_formulas": [{"formula": "Y2SeS", "space_group": "R-3m", "share_of_atoms": 0.5, "formation_energy_eV_per_atom": -2.153, "structure_is_from": "Alexandria"}, {"formula": "Y2TeSe", "space_group": "P6_3/mmc", "share_of_atoms": 0.5, "formation_energy_eV_per_atom": -1.82, "structure_is_by_analogy": true}], "energy_above_that_mixture_meV_per_atom": 60}, "notes_on_the_results": {"notes": ["Through its 1 Te, 3 Se and 2 S, Y1 shares edges with 12 Y, and corners with 6 Y (Y–S/Se/Te–Y 180°). Through its 2 Te, 3 Se and 1 S, Y2 shares edges with 12 Y, and corners with 6 Y (Y–S/Se/Te–Y 180°).", "The formation energy is relative to hcp Y (ferromagnetic in r²SCAN, unlike the real metal; the moments lower that metal by about 40 meV per Y atom), trigonal Te, trigonal Se and orthorhombic S₈.", "No lower state came from starting with parallel spins."]}, "run_times": {"relaxation_and_ground_state": ["The learned potential PET-MAD, first guess at the structure, which DFT may not use (8 atoms): 13 s on 4 vCPUs (AMD EPYC).", "r²SCAN single point, 4 runs (8 atoms): from 12 s (168 k-points, light settings) to 21 s (168 k-points, spin-polarised, light settings) on 4 vCPUs (AMD EPYC), summing to 69 s.", "r²SCAN single point (8 atoms, 420 k-points): 11 s on 16 vCPUs (AMD EPYC).", "r²SCAN relaxation, 2 runs (8 atoms, 5 steps): 13 s (200 k-points) and 17 s (420 k-points) on 16 vCPUs (AMD EPYC).", "r²SCAN single point with band energies (8 atoms, 240 k-points, bands at 324 k-points): 13 s on 16 vCPUs (AMD EPYC).", "r²SCAN single point with density of states (8 atoms, 96 k-points, 768-point k-mesh for the density of states): 11 s on 16 vCPUs (AMD EPYC).", "r²SCAN+SOC single point with density of states (8 atoms, 96 k-points, 768-point k-mesh for the density of states): 33 s on 16 vCPUs (AMD EPYC).", "Together these used 32 vCPU-minutes."]}}